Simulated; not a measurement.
{"formula": "Nb2Rh3Pd3", "space_group": "Pmmm", "property": "orbital make-up of the electronic states", "method": {"name": "r²SCAN, with Löwdin's projections of the states", "program": "our DFT code", "known_error": "In our tests on 61 crystals, our DFT code and VASP agreed within 0.05 eV on a centre and 1 point on a share nine times in ten, but another choice of orbitals often changes a share by 10 to 60% of itself, and typically moves a centre by 0.1 eV, or by 0.3 for an early metal's d and 0.7 for a metal's p."}, "notes": ["Our DFT code projects the states on free atoms' orbitals, made orthogonal by Löwdin's method, and our own script averages over energy, so counts and shares are approximate.", "A shell's centre is the mean energy of the middle 80% of its filled states, over all its element's atoms, and its marks are the means around their 10% and 90% points. Its count includes its share of the bonds, so a formally empty shell has one too.", "Energies are from the Fermi level, and states are counted down to −12 eV, or −17 for Nb 4d. A shell may have gaps between its marks, so its centre is a mean and needn't be a level. Weight in a distant band can pull a mark far out, and the centre too.", "Densities of states are of both spins, and are converged to about 5%, except beside narrow peaks and in dips. Those at the Fermi level are averaged over about 0.1 eV, so beside a steep edge they take in its tail.", "The rest of the states lies in shells that aren't named, such as most elements' outer s, or in no orbital, as between the atoms. Most metals' empty p shells aren't projected on, so their neighbours' counts and shares take in part of that weight."], "structure": {"cell": {"a": 3.912, "b": 3.971, "c": 7.65}, "sites": [["Nb", "2q", 0, 0, 0.2441], ["Rh", "1b", 0.5, 0, 0], ["Rh", "1d", 0.5, 0, 0.5], ["Rh", "1e", 0, 0.5, 0], ["Pd", "1g", 0, 0.5, 0.5], ["Pd", "2t", 0.5, 0.5, 0.2488]], "relaxed_in": "r²SCAN", "starting_structure": "a calculated one from the Alexandria database"}, "values": {"filled_shells": {"Nb 4d": {"electrons_per_atom": 4.0, "centre_eV": -3.34, "lower_mark_eV": -5.5, "upper_mark_eV": -1.0}, "Rh 4d": {"electrons_per_atom": 8.3, "centre_eV": -2.81, "lower_mark_eV": -5.1, "upper_mark_eV": -0.8}, "Pd 4d": {"electrons_per_atom": 9.2, "centre_eV": -3.61, "lower_mark_eV": -5.4, "upper_mark_eV": -1.4}}, "states_at_the_fermi_level_per_eV_per_atom": 0.47, "mean_states_per_eV_per_atom_in_ranges_from_the_fermi_level": {"−1.5 to 0 eV": 0.9, "−0.3 to 0 eV": 0.81, "0 to 0.3 eV": 0.28, "0 to 1.5 eV": 0.86}, "shares_at_the_fermi_level_percent": {"Rh 4d": 49, "Pd 4d": 31, "Nb 4d": 12, "the rest": 7}, "states_at_the_fermi_level_per_eV_per_atom_of_its_element": {"Nb 4d": 0.23, "Rh 4d": 0.61, "Pd 4d": 0.39}}, "ground_state": {"method": "r²SCAN", "program": "our DFT code", "energy_above_hull_meV_per_atom": 39, "magnetic_order": "none"}, "notes_on_the_results": {"notes": ["Within 1.5 eV of the Fermi level the density of states, per eV and atom and averaged over about 0.1 eV, is highest (1.56) at +1.05 eV. Within 1.5 eV of the Fermi level it is lowest (0.18) at +0.35 eV."]}, "run_times": {"this_property": ["Our DFT code, r²SCAN single point with density of states (8 atoms, 405 k-points, 2,601-point k-mesh for the density of states): 23 s on 16 vCPUs (AMD EPYC)."]}}